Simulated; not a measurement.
{"formula": "CuSn4S8", "space_group": "F-43m", "property": "relaxed structure and formation energy", "method": {"name": "r²SCAN", "program": "dft", "known_error": "On compounds other than oxides and halides in our tests, it missed measured formation enthalpies by 0.06 eV per atom and volumes by 1.6% on average. Its competing phases and elements may have used any of our builds. Put on one zero, their energies agreed within 0.13 meV per atom in nine of ten, but about one magnetic run in fifty ended in another state."}, "notes": ["A learned potential took the relaxation's first steps, and DFT finished it. No distortion of lower symmetry was looked for, except any that an order of spins or orbitals brings, so the crystal may be unstable against one.", "The values with spin–orbit coupling rest on a further run, with no atom moved. All the others leave it out.", "The hull is built from a list of measured and predicted phases of these elements, in the same method. Most of those were relaxed by a learned potential and then loosely by DFT, which in a few left the potential's cell as it was.", "In our tests the cohesive energies of 22 transition metals missed by 0.4 eV per atom on average, and a compound carries its elements' errors in proportion.", "The states at the Fermi level are averaged over about 0.1 eV.", "A label such as S1 counts that element's sites, in the structure's order.", "The formation energy is relative to fcc Cu, grey Sn and orthorhombic S₈.", "Our list of phases has no other structure of this formula, so none was compared.", "The relaxed crystal is itself among the listed phases, one from the Materials Project."], "structure": {"cell": {"a": 10.497}, "sites": [["Cu", "4a", 0, 0, 0], ["Sn", "16e", 0.3781, 0.3781, 0.3781], ["S", "16e", 0.127, 0.127, 0.127], ["S", "16e", 0.6238, 0.6238, 0.6238]], "relaxed_in": "r²SCAN", "before_relaxation": {"source": "a calculated one from the Materials Project", "space_group": "F-43m", "cell": {"a": 10.601}, "sites": [["Cu", "4a", 0, 0, 0], ["Sn", "16e", 0.3785, 0.3785, 0.3785], ["S", "16e", 0.1271, 0.1271, 0.1271], ["S", "16e", 0.6239, 0.6239, 0.6239]]}}, "values": {"formation_energy_eV_per_atom": -0.458, "energy_above_hull_meV_per_atom": 22, "cohesive_energy_eV_per_atom": 3.58, "band_gap_eV": 0.0, "states_at_fermi_level_per_eV_per_atom": 0.23, "unenhanced_sommerfeld_coefficient_mJ_per_K2_per_mol_of_atoms": 0.53, "density_g_per_cm3": 4.56, "volume_Å3_per_atom": 22.24, "magnetic_order": "none", "formation_energy_with_spin_orbit_eV_per_atom": -0.452, "band_gap_with_spin_orbit_eV": 0.0, "states_at_fermi_level_with_spin_orbit_per_eV_per_atom": 0.23, "dimensions_of_bonding": 3, "is_polar": false, "nearest_neighbours_Å": {"Cu–S": 2.31, "Sn–S": 2.58}, "neighbours": {"Cu": "4 S at 2.31 Å [CuS₄ tetrahedron]", "Sn": "6 S (3 at 2.58 and 3 at 2.64 Å) [SnS₆ octahedron]", "S1": "1 Cu at 2.31 Å and 3 Sn at 2.64 Å", "S2": "3 Sn at 2.58 Å"}, "shortest_distances_of_other_pairs_Å": {"Sn–Sn": 3.62}, "lowest_mixture_of_other_formulas": [{"formula": "SnS2", "space_group": "P-3m1", "share_of_atoms": 0.538, "formation_energy_eV_per_atom": -0.492, "structure_is_from": "the Materials Project"}, {"formula": "Sn2S3", "space_group": "Pnma", "share_of_atoms": 0.256, "formation_energy_eV_per_atom": -0.491, "structure_is_from": "the Materials Project"}, {"formula": "Cu3SnS4", "space_group": "I-42m", "share_of_atoms": 0.205, "formation_energy_eV_per_atom": -0.435, "structure_is_from": "Alexandria"}], "energy_above_that_mixture_meV_per_atom": 22}, "notes_on_the_results": {"notes": ["Through its 4 S, Cu shares corners with 12 Sn. Through its 6 S, Sn shares edges with 6 Sn, and corners with 3 Cu.", "No lower state came from starting with parallel spins. The first, coarse run had moments, which died in the relaxation.", "Its Fermi level lies about 0.6 eV above a gap of about 0.8 eV, with 1 electron between them for every 13 atoms."]}, "run_times": {"relaxation_and_ground_state": ["The learned potential PET-MAD, first guess at the structure, which DFT may not use (13 atoms): 13 s on 4 vCPUs (AMD EPYC).", "r²SCAN single point, 5 runs (13 atoms): from 8 s (5×5×5 k-mesh, light settings) to 18 s (7×7×7 k-mesh) on 4 vCPUs (AMD EPYC), summing to 62 s.", "r²SCAN relaxation, 2 runs (13 atoms, 5×5×5 k-mesh, spin-polarised, 5 steps): 10 to 17 s each on 16 vCPUs (AMD EPYC).", "r²SCAN single point with band energies (13 atoms, 6×6×6 k-mesh, bands at 47 k-points): 10 s on 16 vCPUs (AMD EPYC).", "r²SCAN single point with density of states (13 atoms, 4×4×4 k-mesh, 8×8×8 k-mesh for the density of states): 19 s on 4 vCPUs (AMD EPYC).", "r²SCAN+SOC single point with density of states (13 atoms, 4×4×4 k-mesh, 8×8×8 k-mesh for the density of states): 21 s on 16 vCPUs (AMD EPYC).", "Together these used 22 vCPU-minutes."]}}